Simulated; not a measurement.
{"formula": "C16H13FN2O2", "space_group": "P-1", "property": "band gap", "method": {"name": "HSE06, without phonons or spin–orbit coupling, but for the values that name the coupling", "program": "dft", "known_error": ""}, "notes": ["HSE06's band edges were sought on its k-mesh, at points where the ground state's bands lie at or near their edges, and where its own levels pointed to a narrower gap. So a place that symmetry doesn't fix is usually taken from those bands, and is only rough.", "Coordinates of k are in the reciprocal axes of the conventional cell."], "structure": {"cell": {"a": 8.599, "b": 8.771, "c": 9.615, "alpha": 71.21, "beta": 74.67, "gamma": 75.36}, "sites": [["C", "2i", 0.0119, 0.0471, 0.2211], ["C", "2i", 0.0266, 0.284, 0.9456], ["C", "2i", 0.0887, 0.6613, 0.5442], ["C", "2i", 0.0962, 0.691, 0.9328], ["C", "2i", 0.1049, 0.8094, 0.7948], ["C", "2i", 0.134, 0.0267, 0.0983], ["C", "2i", 0.1448, 0.1412, 0.9602], ["C", "2i", 0.2201, 0.6397, 0.612], ["C", "2i", 0.2391, 0.7801, 0.6616], ["C", "2i", 0.3202, 0.4888, 0.6419], ["C", "2i", 0.3146, 0.3252, 0.1677], ["C", "2i", 0.3444, 0.4577, 0.2236], ["C", "2i", 0.3549, 0.1562, 0.2745], ["C", "2i", 0.4062, 0.7435, 0.6982], ["C", "2i", 0.4752, 0.8798, 0.6954], ["C", "2i", 0.497, 0.5909, 0.7257], ["H", "2i", 0.0066, 0.9508, 0.3256], ["H", "2i", 0.0307, 0.3757, 0.8381], ["H", "2i", 0.1863, 0.5782, 0.9448], ["H", "2i", 0.187, 0.3492, 0.1561], ["H", "2i", 0.2067, 0.3496, 0.5789], ["H", "2i", 0.2401, 0.1166, 0.8668], ["H", "2i", 0.2302, 0.8931, 0.57], ["H", "2i", 0.2458, 0.4817, 0.3173], ["H", "2i", 0.2703, 0.1493, 0.3833], ["H", "2i", 0.344, 0.5752, 0.1373], ["H", "2i", 0.3425, 0.0584, 0.2337], ["H", "2i", 0.3867, 0.2477, 0.64], ["H", "2i", 0.3913, 0.3276, 0.0562], ["O", "2i", 0.3984, 0.0211, 0.6619], ["O", "2i", 0.4506, 0.4613, 0.7085], ["N", "2i", 0.0224, 0.3166, 0.512], ["N", "2i", 0.3079, 0.3552, 0.612], ["F", "2i", 0.2485, 0.8874, 0.115]], "relaxed_in": "r²SCAN+rVV10", "starting_structure": "a measured one from the Crystallography Open Database"}, "values": {"band_gap_eV": 3.47, "gap_type": "indirect", "valence_top_at": "zone-boundary point k = (0, 0.5, 0)", "conduction_bottom_at": "near k = (0.34, 0.2, 0.26)", "least_direct_gap_eV": 3.53, "least_direct_gap_at": "zone-boundary point k = (0, 0.5, 0.5)", "band_gap_with_spin_orbit_eV": 3.47}, "ground_state": {"method": "r²SCAN+rVV10", "program": "dft", "energy_above_hull_meV_per_atom": 260, "band_gap_eV": 2.61, "magnetic_order": "none"}, "notes_on_the_results": {"notes": ["Spin–orbit coupling doesn't change the gap in r²SCAN on this structure, and so is taken not to change HSE06's.", "The remaining notes are on the crystal's structure and ground state.", "Its volume ends 7% smaller than in the measured structure from which it began. The calculation leaves out thermal and zero-point expansion."]}, "run_times": {"this_property": ["HSE06 single point with band energies (68 atoms, 18 k-points, bands at 7 k-points): 36 s on 32 vCPUs (Intel Xeon).", "r²SCAN single point, 2 runs (68 atoms): 8 s (18 k-points) and 22 s (72 k-points) on 16 vCPUs (AMD EPYC).", "r²SCAN single point with band energies, 3 runs (68 atoms, 18 k-points): from 14 s (bands at 30 k-points) to 23 s (bands at 97 k-points) on 16 vCPUs (AMD EPYC), summing to 55 s.", "r²SCAN+SOC single point with band energies (68 atoms, 18 k-points, with a search for the band edges over many further k-points): 58 s on 16 vCPUs (Intel Xeon).", "Together these used 57 vCPU-minutes.", "Of these, the runs added for a study of the band edges with spin–orbit coupling (methods run: r²SCAN, r²SCAN+SOC) used 38 vCPU-minutes.", "A calculation may also rest on runs that weren't added for it."]}}